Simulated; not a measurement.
{"formula": "Sc2H2BrCl3", "space_group": "P3m1", "property": "band gap", "method": {"name": "HSE06, without phonons or spin–orbit coupling, but for the values that name the coupling", "program": "dft", "known_error": "In our tests on 150 semiconductors to which it gave 1 to 4 eV, HSE06 missed the measured gap by 0.3 eV on average, and was up to about 1 eV too narrow in ionic ones."}, "notes": ["In our tests on 16 gaps under 4 eV, HSE06 with the coupling was 0.2 eV narrower than measured on average, and it can be 1 eV narrower in an ionic crystal."], "values": {"band_gap_eV": 3.93, "gap_type": "direct", "valence_top_at": "Γ", "conduction_bottom_at": "Γ", "least_direct_gap_eV": 3.93, "band_gap_with_spin_orbit_eV": 3.88}, "structure": {"cell": {"a": 3.497, "c": 13.119}, "sites": [["Sc", "1a", 0, 0, 0], ["Sc", "1a", 0, 0, 0.4879], ["H", "1b", "1/3", "2/3", 0.4881], ["H", "1c", "2/3", "1/3", 0.9976], ["Br", "1b", "1/3", "2/3", 0.8576], ["Cl", "1b", "1/3", "2/3", 0.1279], ["Cl", "1c", "2/3", "1/3", 0.3595], ["Cl", "1c", "2/3", "1/3", 0.6168]], "relaxed_in": "r²SCAN+rVV10", "starting_structure": "a calculated one from the Open Quantum Materials Database"}, "ground_state": {"method": "r²SCAN+rVV10", "program": "dft", "energy_above_hull_meV_per_atom": 3, "band_gap_eV": 3.16, "magnetic_order": "none"}, "notes_on_the_results": {"notes": ["The gap with spin–orbit coupling is HSE06's, less the 0.05 eV that the coupling takes from the gap in r²SCAN on this structure."]}, "run_times": {"this_property": ["HSE06 single point with band energies (8 atoms, 54 k-points, bands at 1 k-point): 14 s on 16 vCPUs (Intel Xeon).", "r²SCAN single point, 2 runs (8 atoms): 8 s (98 k-points) and 13 s (324 k-points) on 4 vCPUs (Intel Xeon).", "r²SCAN single point with band energies, 3 runs (8 atoms, 98 k-points): from 7 s (bands at 4 k-points) to 16 s (bands at 60 k-points) on 4 vCPUs (Intel Xeon), summing to 32 s.", "r²SCAN+SOC single point with band energies (8 atoms, 98 k-points, with a search for the band edges over many further k-points): 16 s on 16 vCPUs (Intel Xeon).", "Together these used 12 vCPU-minutes.", "Of these, the runs added for a study of the band edges with spin–orbit coupling (methods run: r²SCAN, r²SCAN+SOC) used 7.8 vCPU-minutes.", "A calculation may also rest on runs that weren't added for it."]}}